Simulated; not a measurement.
{"formula": "VIr", "space_group": "P4/mmm", "property": "magnetic moments under pressure", "method": {"name": "r²SCAN, from cells of slightly less and more volume with the shape and atoms relaxed, at 0 K", "program": "dft", "known_error": "In our tests of r²SCAN on three strongly magnetic metals, the net moment's fall with pressure was within 12% of the measured one in two of them, but three times too small in YFe₂, and in 29 crystals whose d ln m/d ln V was 1 or more, another meta-GGA found no magnetic order in half, and typically differed by a factor of two in the rest."}, "notes": ["The values leave out spin–orbit coupling.", "The remaining notes are on the crystal's structure and ground state.", "A real form can lie above another if it is made at high pressure or temperature. DFT can also misrank two forms, as r²SCAN puts rutile above anatase, and hcp Co above bcc.", "r²SCAN can give a metal moments that are too large, or that the real one lacks, and can choose the wrong order."], "caution": "The crystal's structure or ground state is in some doubt; see the notes after the results.", "values": {"log_moment_slope_with_log_volume": 5.53, "hydrostatic_bulk_modulus_GPa": 275}, "structure": {"cell": {"a": 2.751, "c": 3.629}, "sites": [["V", "1a", 0, 0, 0], ["Ir", "1d", 0.5, 0.5, 0.5]], "relaxed_in": "r²SCAN", "starting_structure": "a calculated one from the Materials Project"}, "ground_state": {"method": "r²SCAN", "program": "dft", "energy_above_hull_meV_per_atom": 42, "magnetic_order": "antiferromagnetic"}, "notes_on_the_results": {"notes": ["With 2% less and more volume (steps of 0.02 in ln V), and the shape and atoms relaxed, in the same magnetic order, the pressure changes by +5.75 and −5.25 GPa, which is a bulk modulus of 275 GPa. Each 1% of volume changes a by 0.35% and c by 0.30%.", "The integral of the spin density's size, which is 0.41 μB per atom, changes by −11.47% when squeezed and by +10.65% when stretched, so d ln m/d ln V is 5.53.", "The remaining notes are on the crystal's structure and ground state.", "The crystal lies 42 meV per atom above another structure of this formula, a measured one (COD 2310206) in space group Cmmm.", "In its magnetic order, a distortion shifts atoms by up to 0.02 Å, which is averaged out in the structure that is given."]}, "run_times": {"this_property": ["r²SCAN relaxation in a fixed cell, 8 runs (8 atoms, 800 k-points, spin-polarised): from 24 s (3 steps) to 57 s (2 steps) on 16 vCPUs (AMD EPYC), summing to 4.2 min."]}}